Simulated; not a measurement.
{"formula": "Ba2MnSbO6", "space_group": "I4/mmm", "property": "magnetic ground state among collinear orders", "method": {"name": "r²SCAN+U (U = 1.7 eV on Mn)", "program": "dft", "known_error": "On oxides and halides with a U in our tests, it told rightly whether a magnet has a net moment or is an antiferromagnet in 158 of 184, missed measured ordered moments by 0.3 μB on average, and gave an order to 10 of 11 that really have none. Its competing phases and elements may have used any of our builds. Put on one zero, their energies agreed within 0.13 meV per atom in nine of ten, but about one magnetic run in fifty ended in another state."}, "notes": ["The moments are spins alone, and a site's is that within a sphere whose radius is about 0.4 of its atom's shortest bond.", "The values with spin–orbit coupling rest on a further run, with no atom moved and the spins started along c. All the others leave it out.", "In our tests on oxides, the gap in r²SCAN with a U missed measured ones by 0.5 eV on average, and was about as often too wide as too narrow.", "With a U, an order of the d orbitals can distort a crystal far more than it really does."], "caution": "Some of these results are doubtful; see the notes after them.", "values": {"magnetic_order": "ferromagnetic", "kind_of_order_is_decided_in_this_method": true, "net_moment_μB_per_formula_unit": 4.0, "magnetisation_T": 0.35, "site_moments_μB": {"Mn": 3.39}, "with_spin_orbit": {"sizes_of_spin_moments_μB": {"Mn": 3.38}, "net_spin_moment_μB_per_formula_unit": 4.0}, "without_it_on_the_same_k_points": {"sizes_of_spin_moments_μB": {"Mn": 3.39}, "net_spin_moment_μB_per_formula_unit": 4.0}, "list_of_orders_from_another_structure_or_filling": [{"order": "parallel spins", "energy_meV_per_magnetic_atom": 0}, {"order": "spins opposed in 1/4 of the Mn–Mn pairs at 5.74 Å", "energy_meV_per_magnetic_atom": 31}, {"order": "spins opposed in half of the Mn–Mn pairs at 5.74 Å", "energy_meV_per_magnetic_atom": 58}, {"order": "spins opposed in 2/3 of the Mn–Mn pairs at 5.74 Å", "energy_meV_per_magnetic_atom": 151}]}, "structure": {"cell": {"a": 5.624, "c": 8.524}, "sites": [["Ba", "4d", 0, 0.5, 0.25], ["Mn", "2a", 0, 0, 0], ["Sb", "2b", 0, 0, 0.5], ["O", "4e", 0, 0, 0.271], ["O", "8h", 0.2454, 0.2454, 0]], "relaxed_in": "r²SCAN+U (U = 1.7 eV on Mn)", "starting_structure": "a calculated one from the Open Quantum Materials Database"}, "ground_state": {"method": "r²SCAN+U", "program": "dft", "energy_above_hull_meV_per_atom": 0}, "notes_on_the_results": {"notes": ["By their coarse meshes of k-points, the list's energies can be several meV off.", "The runs in the list of orders had another structure, spin state or filling of the orbitals than the ground state, so their energies don't measure the coupling of its spins.", "This is the lowest state found from four collinear starts. The list's distances and energies, per Mn, are from rougher runs with fewer k-points, on the structure to which parallel spins first relaxed. With the two compared states relaxed and with the full k-points, the best other state of short period (spins opposed in half of the pairs at 5.74 Å) lies 13.6 meV per Mn higher. The gap depends on the magnetic order: on the k-points of the final runs in r²SCAN+U, an order with opposed spins at +13.6 meV per Mn has a gap about 0.7 eV wider than the given order's.", "Parallel spins end 168 meV per Mn lower from a later start than from their first one, which may come from another structure, other moments or another filling of the orbitals.", "The electrons with a U may settle in several states, and this is the lowest that a search found in this cell. The orbitals with a U have less symmetry than the starting structure, and the atoms were free to follow.", "The search for its ground state included starts in which octahedra of Mn had been given a Jahn–Teller distortion, and the lowest state came from those. Other distortions weren't searched for, so the crystal may be unstable against one.", "Only some of the orders were run again on the ground state's own structure, so another may lie closer.", "Its competing phases had fewer starts in their searches, so one with Mn may have a lower state too, which would raise the energy above the hull."]}}